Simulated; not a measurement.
{"formula": "ScMnGe", "space_group": "P-62m", "property": "Raman spectrum", "method": {"name": "harmonic modes at Γ, from force constants by displacements in r²SCAN", "program": "The DFT code, with our own scripts for the modes and their symmetries", "known_error": "In our tests on 8 metals, half of 23 measured Raman lines were met within 2.1%, but three were 13 to 15% off."}, "notes": ["Only a few kinds of bond are examined in naming a mode's motion, so it may also stretch others.", "The lines' areas aren't calculated.", "The magnetic order has less symmetry than the atoms, and the modes are averaged over its domains, so any splitting that it causes is left out.", "Scattering by magnons is left out.", "The k-points can move a metal's low modes far: in our tests a denser mesh raised one by half in one metal, and made a large imaginary one real in another.", "The remaining notes are on the crystal's structure and ground state.", "r²SCAN can give a metal moments that are too large, or that the real one lacks, and can choose the wrong order.", "r²SCAN's large moments on Mn made several metals' volumes over 5% too large in our tests."], "caution": "Some of these results are doubtful; see the notes after them.", "structure": {"cell": {"a": 6.725, "c": 3.966}, "sites": [["Sc", "3f", 0.4185, 0, 0], ["Mn", "3g", 0.7583, 0, 0.5], ["Ge", "1a", 0, 0, 0], ["Ge", "2d", "1/3", "2/3", 0.5]], "relaxed_in": "r²SCAN", "starting_structure": "a calculated one from the Materials Project"}, "values": {"lines_allowed_by_symmetry": 10, "strongest_line_cm-1": null, "strongest_line_percent_of_area": null, "strongest_line_efficiency_1e-9_per_cm_per_sr": null, "total_efficiency_1e-9_per_cm_per_sr": null, "lines": [{"frequency_cm-1": 131, "symmetry": "E′", "kinetic_energy_and_motion": "Ge 68%, Sc 18%"}, {"frequency_cm-1": 147, "symmetry": "E′", "kinetic_energy_and_motion": "Ge 60%, Mn 30%"}, {"frequency_cm-1": 177, "symmetry": "A1′", "kinetic_energy_and_motion": "Sc 84%, Mn 16%"}, {"frequency_cm-1": 177, "symmetry": "E″", "kinetic_energy_and_motion": "Mn 96%; stretches Mn–Ge"}, {"frequency_cm-1": 202, "symmetry": "E′", "kinetic_energy_and_motion": "Mn 49%, Sc 46%"}, {"frequency_cm-1": 209, "symmetry": "E″", "kinetic_energy_and_motion": "Sc 96%"}, {"frequency_cm-1": 220, "symmetry": "E′", "kinetic_energy_and_motion": "Ge 48%, Sc 44%"}, {"frequency_cm-1": 229, "symmetry": "E′", "kinetic_energy_and_motion": "Ge 40%, Sc 39%, Mn 21%; stretches Mn–Ge"}, {"frequency_cm-1": 231, "symmetry": "A1′", "kinetic_energy_and_motion": "Mn 84%, Sc 16%; stretches Mn–Ge"}, {"frequency_cm-1": 237, "symmetry": "E′", "kinetic_energy_and_motion": "Mn 46%, Ge 37%, Sc 17%; stretches Mn–Ge"}], "optical_modes_by_where_symmetry_allows_them": {"Raman": "2A1′ + 2E″", "infrared": "3A2″", "Raman and infrared": "6E′", "neither Raman nor infrared": "A1″ + 2A2′"}}, "ground_state": {"method": "r²SCAN", "program": "dft", "energy_above_hull_meV_per_atom": 0, "magnetic_order": "antiferromagnetic"}, "notes_on_the_results": {"notes": ["In r²SCAN the crystal has no gap, so any laser would be in resonance.", "A separate calculation of its harmonic spectrum, by frozen waves, found no imaginary mode at its own wavevectors.", "The remaining notes are on the crystal's structure and ground state.", "In its magnetic order, a distortion strains the crystal by up to 0.4% and shifts atoms by up to 0.03 Å, which is averaged out in the structure that is given."]}, "run_times": {"this_property": ["r²SCAN finite-difference Γ-point phonons with their ground state (18 atoms, 270 k-points, spin-polarised): 3.1 h on 16 vCPUs (Intel Xeon)."]}}